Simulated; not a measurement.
{"formula": "TlBa2PrCu2O7", "space_group": "P4/mmm", "property": "phonon spectrum", "method": {"name": "harmonic phonons by finite displacements in r²SCAN", "program": "Our DFT code for the forces and phonopy 4.13 for the interpolation, with our own scripts for the force constants and sums", "known_error": "In our tests of r²SCAN, 11 of 136 crystals with a measured structure had an imaginary mode, and in 7 crystals whose lowest mode was at 20i to 73i cm⁻¹, VASP's lay within 9 cm⁻¹ of it."}, "notes": ["The force constants are from frozen waves at 6 distinct wavevectors, on a superlattice that is at least 7 Å across.", "The LO–TO splitting is from Born charges and ε∞ found by perturbation theory in our DFT code with PBEsol+U, on the crystal as relaxed in PBEsol+U, with a U of 7 eV on Cu, so the longitudinal modes and the highest frequency are less sure than the rest.", "The optical frequencies at Γ are without the shift of the longitudinal modes.", "The zone's boundary is listed only where a wave doubles the cell.", "The dispersion's lines are in the reciprocal axes of the conventional cell, and run from Γ up to the wave that doubles the primitive cell. A point with * is interpolated, which is least sure for the lowest branches, and can make a real mode imaginary. At ζ = 0 the longitudinal modes have their shift for that direction. On a superlattice under 10 Å across, a low mode with * can be off by half or more, as one was in our test of HfVGe.", "A negative frequency is an imaginary one.", "The vibrations are calculated without spin–orbit coupling, which can shift them with such heavy atoms.", "Our tests of these vibrations against measurement had no crystal with a partly filled 4f shell in the core.", "The remaining notes are on the crystal's structure and ground state.", "Pr is calculated as trivalent, with its 4f electrons held in the core, so their moment and levels are left out. Its PAW file is pslibrary's, regenerated with an added f projector that was set by agreement with VASP.", "Pr's filled 4f level can really lie above the anions' bands, and narrow the gap greatly.", "The ground state's values with spin–orbit coupling are our DFT code's without it, plus the changes that VASP finds in r²SCAN, since our DFT code can't add it with our PAW files that hold 4f electrons in the core.", "r²SCAN can choose the wrong magnetic order, or give one to a crystal that really has none."], "caution": "Some of these results are doubtful; see the notes after them.", "structure": {"cell": {"a": 3.892, "c": 12.68}, "sites": [["Tl", "1a", 0, 0, 0], ["Ba", "2h", 0.5, 0.5, 0.2034], ["Pr", "1d", 0.5, 0.5, 0.5], ["Cu", "2g", 0, 0, 0.3638], ["O", "1c", 0.5, 0.5, 0], ["O", "2g", 0, 0, 0.1636], ["O", "4i", 0, 0.5, 0.3771]], "relaxed_in": "r²SCAN", "starting_structure": "a calculated one from the Open Quantum Materials Database"}, "values": {"has_imaginary_modes": true, "most_imaginary_frequency_cm-1": -152, "most_imaginary_at": "Z", "highest_frequency_cm-1": 581, "optical_frequencies_at_gamma_cm-1": [-152, -152, 61, 61, 69, 69, 82, 98, 98, 128, 141, 141, 142, 142, 164, 164, 190, 219, 231, 231, 249, 249, 311, 319, 348, 348, 384, 384, 415, 425, 462, 532, 532, 534, 534, 541], "highest_longitudinal_frequency_at_gamma_cm-1": 574, "frequencies_at_zone_boundary_cm-1": {"Z": [-152, -152, 33, 33, 35, 35, 54, 59, 86, 86, 92, 92, 129, 141, 141, 141, 156, 164, 164, 192, 219, 231, 231, 249, 249, 319, 348, 348, 384, 384, 408, 423, 426, 462, 532, 532, 534, 534, 565], "A": [-139, -139, 92, 92, 93, 98, 104, 121, 121, 139, 139, 142, 147, 147, 156, 157, 195, 242, 242, 261, 261, 270, 272, 272, 281, 281, 282, 282, 294, 294, 368, 378, 384, 408, 424, 499, 507, 553, 566], "M": [-139, -139, 89, 92, 92, 93, 117, 121, 121, 137, 139, 139, 147, 147, 153, 161, 195, 242, 242, 261, 261, 270, 272, 272, 281, 281, 282, 282, 294, 294, 363, 378, 384, 408, 430, 498, 506, 556, 563], "R": [-52, 19, 56, 77, 84, 85, 97, 104, 106, 107, 116, 122, 138, 155, 182, 185, 188, 199, 226, 249, 256, 261, 268, 270, 293, 306, 330, 335, 337, 380, 383, 406, 408, 457, 479, 490, 508, 516, 518], "X": [-52, 19, 61, 83, 85, 85, 89, 97, 100, 107, 117, 130, 137, 157, 182, 185, 186, 201, 222, 249, 261, 263, 263, 280, 292, 306, 311, 335, 354, 368, 380, 408, 420, 453, 475, 497, 508, 512, 518]}, "dispersion_cm-1": {"(ζ, 0, 0)": {"ζ = 0": [-152, -97, 0, 0, 0, 61, 63, 69, 69, 82, 98, 108, 128, 141, 141, 141, 142, 164, 176, 190, 219, 231, 231, 249, 265, 311, 319, 348, 384, 384, 391, 415, 425, 462, 532, 532, 534, 541, 574], "ζ = 1/4*": [-119, 16, 48, 56, 67, 72, 79, 83, 96, 103, 125, 132, 137, 146, 162, 165, 171, 173, 204, 213, 224, 240, 255, 258, 289, 295, 317, 341, 368, 378, 382, 419, 425, 433, 499, 521, 526, 535, 548], "ζ = 1/2": [-52, 19, 61, 83, 85, 85, 89, 97, 100, 107, 117, 130, 137, 157, 182, 185, 186, 201, 222, 249, 261, 263, 263, 280, 292, 306, 311, 335, 354, 368, 380, 408, 420, 453, 475, 497, 508, 512, 518]}, "(ζ, ζ, 0)": {"ζ = 0": [-152, -97, 0, 0, 0, 61, 63, 69, 69, 82, 98, 108, 128, 141, 141, 141, 142, 164, 176, 190, 219, 231, 231, 249, 265, 311, 319, 348, 384, 384, 391, 415, 425, 462, 532, 532, 534, 541, 574], "ζ = 1/4*": [-122, -34, 70, 74, 76, 81, 101, 103, 113, 122, 128, 130, 131, 151, 163, 167, 200, 219, 225, 227, 237, 240, 262, 278, 281, 286, 305, 316, 326, 346, 382, 419, 428, 455, 462, 464, 501, 553, 570], "ζ = 1/2": [-139, -139, 89, 92, 92, 93, 117, 121, 121, 137, 139, 139, 147, 147, 153, 161, 195, 242, 242, 261, 261, 270, 272, 272, 281, 281, 282, 282, 294, 294, 363, 378, 384, 408, 430, 498, 506, 556, 563]}, "(0, 0, ζ)": {"ζ = 0": [-152, -152, 0, 0, 0, 61, 61, 69, 69, 83, 98, 98, 128, 141, 141, 142, 154, 164, 164, 191, 219, 231, 231, 249, 249, 319, 348, 348, 384, 384, 405, 425, 433, 462, 532, 532, 534, 534, 564], "ζ = 1/4*": [-152, -152, 17, 17, 30, 50, 50, 76, 78, 78, 96, 96, 128, 141, 141, 141, 155, 164, 164, 192, 219, 231, 231, 249, 249, 319, 348, 348, 384, 384, 406, 423, 430, 462, 532, 532, 534, 534, 564], "ζ = 1/3*": [-152, -152, 23, 23, 40, 44, 44, 71, 82, 82, 94, 94, 128, 141, 141, 141, 155, 164, 164, 192, 219, 231, 231, 249, 249, 319, 348, 348, 384, 384, 407, 423, 428, 462, 532, 532, 534, 534, 564], "ζ = 1/2": [-152, -152, 33, 33, 35, 35, 54, 59, 86, 86, 92, 92, 129, 141, 141, 141, 156, 164, 164, 192, 219, 231, 231, 249, 249, 319, 348, 348, 384, 384, 408, 423, 426, 462, 532, 532, 534, 534, 565]}}, "density_of_states": {"bin_width_cm-1": 40, "percent_of_modes": [1, 6, 13, 12, 7, 6, 13, 8, 4, 4, 7, 3, 5, 4, 2], "percent_imaginary": 4.3}, "mean_frequency_cm-1": null, "zero_point_energy_meV_per_atom": null, "vibrational_entropy_J_per_K_mol_atoms": null, "isochoric_heat_capacity_J_per_K_mol_atoms": null}, "ground_state": {"method": "r²SCAN", "program": "our DFT code", "energy_above_hull_meV_per_atom": 0, "magnetic_order_without_4f_moments": "antiferromagnetic"}, "notes_on_the_results": {"notes": ["There are imaginary modes at 6 of the 6 wavevectors that were calculated. The lowest calculated mode is 152i cm⁻¹ at Z. It has 81% of its kinetic energy on O and 19% on Tl, and moves the atoms mostly perpendicular to c. O moves furthest. So the crystal would distort at 0 K, unless zero-point motion prevents it. Heat can make such a structure stable, which harmonic phonons can't show.", "The sums over the modes don't count as values, since they need every mode to be real. With every imaginary mode, which is 4.3% of all, taken as a real one of the same size, the sums over the zone give a mean frequency of 250 cm⁻¹, a zero-point energy of 46.4 meV per atom, and at 298 K an entropy of 27.3 and a heat capacity of 21.6 J/(K·mol of atoms).", "The forces are those of its calculated antiferromagnetic order at 0 K.", "The remaining notes are on the crystal's structure and ground state.", "Without a U, the gap in r²SCAN of a compound with moments on an open d shell can be several times too narrow."]}, "run_times": {"this_property": ["Our DFT code, r²SCAN single point, 43 runs (spin-polarised): from 29 s (26 atoms, 128 k-points) to 3.6 min (52 atoms, 64 k-points) on 16 vCPUs (AMD EPYC), summing to 92 min.", "Our DFT code, PBEsol+U single point, 3 runs (26 atoms, spin-polarised): from 37 s (32 k-points) to 89 s (100 k-points) on 4 vCPUs (AMD EPYC), summing to 3.0 min.", "Our DFT code, PBEsol+U single point (26 atoms, 128 k-points, spin-polarised): 28 s on 16 vCPUs (AMD EPYC).", "Our DFT code, PBEsol+U search for the lowest filling of the orbitals (26 atoms, 8 k-points, spin-polarised, light settings): 3.3 min on 4 vCPUs (AMD EPYC).", "Our DFT code, PBEsol+U relaxation (26 atoms, 64 k-points, spin-polarised, 8 steps): 2.5 min on 16 vCPUs (AMD EPYC).", "Our DFT code, PBEsol+U single point with band energies, 2 runs (26 atoms, 100 k-points, spin-polarised): 27 s (bands at 31 k-points) and 29 s (bands at 59 k-points) on 16 vCPUs (AMD EPYC).", "Our DFT code, PBEsol+U DFPT permittivity and Born charges with their ground state (26 atoms, 100 k-points, 400-point k-mesh for the field's response in a reduced basis, spin-polarised): 9.9 min on 16 vCPUs (AMD EPYC).", "phonopy, phonon spectrum and thermal properties from given force constants (13 atoms): 2 s on 4 vCPUs (AMD EPYC).", "phonopy, phonon density of states from given force constants (13 atoms): 2 s on 4 vCPUs (AMD EPYC).", "phonopy, phonon dispersion from given force constants (13 atoms): 1 s on 4 vCPUs (AMD EPYC).", "Together these used 29 vCPU-hours."]}}